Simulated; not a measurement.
{"formula": "Ba6RhP2I3", "space_group": "C2/m", "property": "effective masses", "method": {"name": "r²SCAN+rVV10 without spin–orbit coupling or phonons, as the bare bands' conductivity masses, averaged over each edge's carriers at 300 K", "program": "The DFT code and BoltzTraP2 26.3.1"}, "notes": ["A carrier's mass is the harmonic mean over directions.", "The distance to the next band is the least at one k-point, among the states within 0.1 eV of the edge.", "Coordinates of k are in the reciprocal axes of the conventional cell.", "The remaining notes are on the crystal's structure and ground state.", "In our tests on compounds of Rh, Ir, Pd, Pt or Au with oxygen or a halogen, the gap in r²SCAN+rVV10 was typically 30 to 50% narrower than HSE06's, which may itself be too wide."], "caution": "Some of these results are doubtful; see the notes after them.", "structure": {"cell": {"a": 8.065, "b": 13.967, "c": 8.69, "beta": 108.03}, "sites": [["Ba", "4i", 0.2588, 0, 0.802], ["Ba", "8j", 0.2282, 0.1624, 0.1973], ["Rh", "2a", 0, 0, 0], ["P", "4g", 0, 0.3335, 0], ["I", "2d", 0, 0.5, 0.5], ["I", "4h", 0, 0.1688, 0.5]], "relaxed_in": "r²SCAN+rVV10", "starting_structure": "a calculated one from the Alexandria database"}, "values": {"electron_mass_mₑ": 1.3, "electron_masses_by_direction_mₑ": {"at 12° from [10−1]": 1.1, "at 8° from [101]": 1.4, "along b": 1.6}, "electron_density_of_states_mass_mₑ": 1.8, "effective_density_of_conduction_states_at_300_K_per_cm3": 6.2e+19, "conduction_bottom_at": "zone-boundary point k = (0, 1, 0.5)", "distance_to_the_next_conduction_band_eV": 0.24, "hole_mass_mₑ": 6.4, "hole_masses_by_direction_mₑ": {"at 6° from [10−1]": 3.6, "along b": 9.2, "along [101]": 13}, "hole_density_of_states_mass_mₑ": 8.9, "effective_density_of_valence_states_at_300_K_per_cm3": 6.7e+20, "valence_top_at": "near k = (0.59, 0.03, 0.02)", "distance_to_the_next_valence_band_eV": 0.01}, "ground_state": {"method": "r²SCAN+rVV10", "program": "dft", "energy_above_hull_meV_per_atom": 0, "magnetic_order": "none"}, "notes_on_the_results": {"on_the_method": {"known_error": "We have no test on bands as narrow as its holes', whose masses depend strongly on the functional, and whose real carriers often hop as small polarons."}}, "run_times": {"this_property": ["r²SCAN+rVV10 single point with band energies, 5 runs (12 atoms, 3×3×3 k-mesh): from 14 s (bands at 39 k-points) to 52 s (bands at 320 k-points) on 16 vCPUs (Intel Xeon), summing to 3.2 min.", "r²SCAN+rVV10 single point with band energies (12 atoms, 3×3×3 k-mesh, bands at 1 k-point): 23 s on 4 vCPUs (Intel Xeon).", "BoltzTraP2, band interpolation and Boltzmann transport (12 atoms, 12 bands, 537 irreducible k-points): 6 s on 4 vCPUs (Intel Xeon).", "Together these used 53 vCPU-minutes."]}}